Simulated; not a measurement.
{"formula": "Mn5Fe5Si2C2", "space_group": "Cmcm", "property": "Mössbauer parameters", "of": {"nucleus": "57Fe"}, "method": {"name": "r²SCAN", "program": "dft", "known_error": ""}, "notes": ["The parameters are for atoms at rest. Velocities are for the γ ray of 14.41 keV. The splitting has the sign of eQVzz, for the excited level's tabulated quadrupole moment Q of +160 mb (Stone, IAEA, INDC(NDS)-0833, 2021). A site's number counts its element's sites in the structure's order.", "The isomer shift is against α-iron, at room temperature, from the density at the nucleus by a straight line that is fitted to the measured shifts of 37 sites. A negative field opposes the moment. The field's orbital and dipolar parts are left out. It isn't given as a value for a metal that is under two thirds Fe or has a platinum metal, since in our tests it was 8 to 20 T too small in FeNi, FePt and FeRh, so a small one can even have the wrong sign.", "The gradients are those of the magnetic state, whose order, uneven filling of the orbitals or slight distortion can give a site a gradient or an asymmetry that the structure's symmetry forbids.", "Where the asymmetry is near 1, the signs and Vzz's axis say little.", "The remaining notes are on the crystal's structure and ground state.", "r²SCAN puts the magnetic metals Cr, Fe and Co too low in energy beside many of their compounds, so one that has been made can seem unstable, most of all where that element is among its competing phases.", "r²SCAN can give a metal moments that are too large, or that the real one lacks, and can choose the wrong order.", "r²SCAN's large moments on Mn made several metals' volumes over 5% too large in our tests."], "structure": {"cell": {"a": 10.175, "b": 8.12, "c": 7.446}, "sites": [["Mn", "4c", 0, 0.0368, 0.25], ["Mn", "16h", 0.1485, 0.1617, 0.5593], ["Fe", "4c", 0, 0.6504, 0.25], ["Fe", "8e", 0.3757, 0, 0], ["Fe", "8g", 0.1202, 0.3217, 0.25], ["Si", "8g", 0.2453, 0.5894, 0.25], ["C", "8f", 0, 0.312, 0.0332]], "relaxed_in": "r²SCAN", "starting_structure": "a calculated one from the Materials Project"}, "values": {"sites": {"Fe1": {"isomer_shift_mm_per_s": 0.34, "quadrupole_splitting_mm_per_s": 0.24, "Vzz_1e21_V_per_m2": 1.44, "asymmetry": 0.09, "Vzz_axis": "along b", "contact_hyperfine_field_T": null, "spin_moment_in_atomic_sphere_μB": 2.36}, "Fe2": {"isomer_shift_mm_per_s": 0.07, "quadrupole_splitting_mm_per_s": -0.27, "Vzz_1e21_V_per_m2": -1.6, "asymmetry": 0.44, "Vzz_axis": "at 58° to its shortest bond (to C)", "contact_hyperfine_field_T": null, "spin_moment_in_atomic_sphere_μB": 1.99}, "Fe3": {"isomer_shift_mm_per_s": 0.1, "quadrupole_splitting_mm_per_s": 0.75, "Vzz_1e21_V_per_m2": 3.95, "asymmetry": 0.94, "Vzz_axis": "at 77° to its shortest bond (to C)", "contact_hyperfine_field_T": null, "spin_moment_in_atomic_sphere_μB": 1.92}}, "mean_isomer_shift_mm_per_s": 0.13}, "ground_state": {"method": "r²SCAN", "program": "dft", "energy_above_hull_meV_per_atom": 38, "magnetic_order": "ferrimagnetic"}, "notes_on_the_results": {"notes": ["At Fe1 the calculation gives a contact hyperfine field of −26.8 T.", "At Fe2 the calculation gives a contact hyperfine field of −19.1 T.", "At Fe3 the calculation gives a contact hyperfine field of −13.6 T.", "By Löwdin's projections, Fe1's d orbitals hold 6.80 electrons, and dxy + dx²−y² − (dxz + dyz)/2 − dz² is −0.04, with z along the axis of Vzz; Fe2's d orbitals hold 6.85 electrons, and dxy + dx²−y² − (dxz + dyz)/2 − dz² is +0.02, with z along the axis of Vzz; Fe3's d orbitals hold 6.86 electrons, and dxy + dx²−y² − (dxz + dyz)/2 − dz² is +0.05, with z along the axis of Vzz. These counts move charge from anions to cations, so they compare only between sites with like neighbours, and to about 0.03 electron. A positive imbalance makes Vzz more positive, but uneven p orbitals, which aren't counted, often outweigh it.", "The remaining notes are on the crystal's structure and ground state.", "The crystal's relaxation began in space group Cmc2_1 with 28 atoms in the primitive cell, and ended within 0.03 Å of the higher symmetry of space group Cmcm."]}, "run_times": {"this_property": ["r²SCAN single point with electric field gradients, 2 runs (28 atoms, spin-polarised): 2.1 min (192 k-points) and 2.3 min (360 k-points) on 16 vCPUs (Intel Xeon).", "r²SCAN single point (28 atoms, 300 k-points, spin-polarised): 75 s on 16 vCPUs (AMD EPYC).", "Together these used 90 vCPU-minutes."]}}